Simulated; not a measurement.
{"material": "amorphous Si₇₂Ba₁₉Mg₉ oxynitride with 59% N", "family": "silicate glasses and oxynitrides", "design": {"base": "Si", "second": "Ba", "second_percent": 19, "third": "Mg", "third_percent": 9, "fourth": null, "fourth_percent": 0, "nitrogen": 59}, "nominal_atomic_percent": {"Ba": 8.16, "Mg": 3.87, "N": 33.66, "O": 23.39, "Si": 30.93}, "method": "One cell of this glass, which learned potentials quenched from the melt and DFT then relaxed. One cell's values scatter about the glass's. Springs kept the hot anions from pairing. So fast a quench leaves more disorder than a real glass has, and the composition may really crystallise or unmix. VASP then calculated the cells in r²SCAN+rVV10 at one k-point, without spin. A cell counts as relaxed if no force is over 0.15 eV/Å. A learned potential proposes how the ions follow a strain or a field, and directions in which it slides are pinned. That can leave one cell's modulus a fifth too high. The moduli are Voigt's averages, an upper bound. Neighbours are counted within 1.32 times the cation's usual distance to its three nearest anions, and their means are over the cations. The mean bond length averages each kind of bond's median. The formation energy is from the elements' crystals and molecules, whose runs had their own cutoff and k-meshes, with no correction. The electrons' responses are plain r²SCAN's. The spectrum is of independent electrons on a finer mesh, with the empty bands raised by HSE06's shift. Tauc's line is fitted where α is 30,000 to 200,000 per cm, and no gap is given where it ends well below the cells' lowest transitions. The index is at 633 nm, from ε∞ in a finite field, with that spectrum's dispersion.", "check_against_measurements": {"summary": "Against measurements on dense films and bulk glasses of oxides and oxynitrides, this method's mean error, and its root-mean-square error in a change, were: density 1% low and 5% (45 cases); Young's modulus 18% low and 21% (29 cases); index 1% high and 3% (34 cases); dielectric constant κ 3% low and 37% (76 cases); Tauc gap 13% low and 23% (31 cases, and 1 with no value). Over amorphous materials of all sorts, they were 1% high and 2% for 50 bond lengths, and 1% high and 13% for 53 coordination numbers. No formation energy or thermal conductivity was compared.", "properties": {"density": {"bar": "met", "least_change_taken_as_resolved": "12%"}, "Young's modulus": {"bar": "missed, with an error in a change of 21% (23% among films), against a bar of 11% and 64% for predicting no change", "least_change_taken_as_resolved": "26%"}, "refractive index": {"bar": "missed, with an error in a change of 4.1% among films, against a bar of 3.5% and 19% for predicting no change", "least_change_taken_as_resolved": "7%"}, "dielectric constant κ": {"bar": "missed, with an error in a change of 37% (45% among films), against a bar of 15% and 90% for predicting no change", "least_change_taken_as_resolved": "45%"}, "Tauc gap": {"bar": "missed, with an error in a change of 23%, against a bar of 9% and 39% for predicting no change", "least_change_taken_as_resolved": "26%"}, "mean bond length": {"bar": "missed, with an error in a change of 2.7% among films, against a bar of 2% and 22% for predicting no change", "least_change_taken_as_resolved": "4%"}, "mean coordination number": {"bar": "missed, with an error in a change of 13% (15% among films), against a bar of 10% and 69% for predicting no change", "least_change_taken_as_resolved": "17%"}}}, "atoms_in_the_cell": {"Ba": 8, "Mg": 4, "N": 34, "O": 23, "Si": 31}, "density_g_per_cm3": 3.513, "youngs_modulus_gpa": 105.488, "mean_coordination": 4.581, "mean_bond_length_angstrom": 2.07, "formation_energy_ev_per_atom": -1.898, "bulk_modulus_gpa": 80.214, "shear_modulus_gpa": 41.18, "failures": [], "structure_from_the_learned_potential": {"cubic_cell_side_angstrom": 11.139, "positions_angstrom": {"Ba": [[2.053, 8.362, 8.276], [5.866, 8.944, 9.357], [2.042, 2.86, 0.74], [1.327, 9.642, 3.637], [10.022, 7.298, 10.839], [5.84, 0.677, 1.894], [5.264, 7.682, 2.604], [9.064, 8.917, 6.577]], "Mg": [[3.407, 0.487, 9.012], [6.961, 4.453, 10.097], [1.554, 3.43, 4.17], [9.554, 2.992, 5.625]], "N": [[5.47, 5.88, 9.782], [9.946, 4.15, 7.426], [0.428, 4.068, 2.71], [1.191, 6.411, 1.125], [1.685, 4.276, 8.026], [2.598, 7.608, 5.583], [1.687, 10.916, 9.54], [4.46, 0.552, 5.032], [10.247, 2.255, 1.03], [1.063, 0.24, 1.295], [6.27, 2.561, 3.812], [4.579, 4.15, 7.685], [0.562, 3.067, 5.783], [10.424, 10.839, 10.207], [0.005, 1.57, 8.009], [7.623, 0.502, 10.897], [9.534, 10.397, 1.395], [8.037, 4.369, 5.366], [5.239, 3.09, 0.674], [6.777, 10.387, 6.32], [10.48, 1.296, 3.329], [6.989, 4.723, 7.903], [8.988, 2.634, 9.612], [6.227, 2.048, 6.582], [2.777, 1.898, 7.243], [4.891, 7.088, 7.361], [9.668, 6.115, 2.064], [0.001, 3.863, 10.049], [6.793, 4.974, 2.502], [3.417, 7.655, 10.736], [8.847, 1.114, 5.701], [3.956, 10.452, 7.238], [6.285, 2.516, 9.324], [8.8, 3.56, 2.949]], "O": [[7.397, 8.905, 2.426], [4.64, 0.668, 10.566], [4.135, 4.257, 2.911], [0.666, 6.768, 3.731], [3.521, 2.627, 9.568], [7.969, 0.691, 8.181], [0.615, 6.468, 9.198], [9.602, 9.96, 4.048], [4.087, 3.242, 5.194], [4.935, 8.778, 5.176], [2.732, 5.03, 10.281], [8.668, 6.626, 7.074], [1.044, 8.888, 0.141], [0.489, 5.892, 6.121], [11.098, 9.968, 7.615], [2.839, 8.495, 2.112], [7.911, 0.241, 3.241], [8.541, 4.417, 0.313], [1.628, 0.447, 5.736], [8.272, 9.088, 10.272], [2.453, 5.055, 4.678], [4.804, 6.075, 4.83], [4.605, 5.69, 1.034]], "Si": [[1.106, 1.749, 6.697], [5.319, 4.38, 1.741], [10.336, 2.982, 8.647], [0.884, 10.505, 10.985], [1.236, 5.065, 9.537], [4.256, 7.389, 5.847], [10.607, 0.644, 1.635], [10.3, 2.922, 2.633], [4.036, 4.696, 4.46], [3.144, 3.355, 8.089], [7.45, 0.759, 6.628], [6.06, 3.255, 7.748], [0.147, 11.096, 8.739], [0.197, 5.845, 2.354], [8.86, 10.475, 10.883], [0.43, 4.45, 6.829], [7.386, 3.813, 3.906], [5.174, 10.238, 5.974], [8.487, 4.971, 1.981], [3.241, 0.53, 6.283], [5.333, 2.097, 5.085], [8.342, 5.101, 6.857], [2.165, 7.777, 0.799], [5.402, 5.677, 8.1], [4.028, 6.107, 10.669], [9.216, 0.506, 4.227], [4.96, 2.25, 10.4], [9.746, 3.311, 10.969], [7.707, 1.483, 9.581], [8.545, 9.925, 2.689], [1.574, 6.449, 5.029]]}}, "structure_relaxed_by_dft": {"cubic_cell_side_angstrom": 11.122, "positions_angstrom": {"Ba": [[2.069, 8.357, 8.257], [5.827, 9.017, 9.394], [2.038, 2.904, 0.732], [1.299, 9.606, 3.65], [9.997, 7.276, 10.798], [5.796, 0.624, 1.945], [5.246, 7.655, 2.577], [9.044, 8.885, 6.517]], "Mg": [[3.389, 0.501, 8.99], [6.984, 4.453, 10.055], [1.583, 3.395, 4.154], [9.545, 3.014, 5.614]], "N": [[5.489, 5.873, 9.776], [9.925, 4.135, 7.403], [0.437, 4.075, 2.719], [1.191, 6.37, 1.102], [1.671, 4.259, 8.015], [2.594, 7.606, 5.575], [1.673, 10.89, 9.507], [4.443, 0.559, 5.006], [10.25, 2.262, 1.037], [1.088, 0.236, 1.279], [6.244, 2.58, 3.809], [4.573, 4.152, 7.686], [0.561, 3.063, 5.761], [10.398, 10.783, 10.182], [11.12, 1.554, 7.993], [7.605, 0.495, 10.895], [9.534, 10.39, 1.4], [8.039, 4.393, 5.355], [5.183, 3.016, 0.722], [6.783, 10.384, 6.259], [10.501, 1.302, 3.335], [6.99, 4.707, 7.898], [8.978, 2.622, 9.603], [6.218, 2.047, 6.57], [2.76, 1.895, 7.228], [4.884, 7.093, 7.352], [9.655, 6.111, 2.065], [0.001, 3.876, 10.028], [6.777, 4.96, 2.494], [3.429, 7.647, 10.738], [8.856, 1.138, 5.713], [3.973, 10.444, 7.226], [6.277, 2.517, 9.332], [8.789, 3.556, 2.953]], "O": [[7.319, 8.997, 2.399], [4.644, 0.613, 10.539], [4.11, 4.232, 2.915], [0.66, 6.78, 3.719], [3.524, 2.59, 9.551], [7.933, 0.675, 8.175], [0.618, 6.477, 9.151], [9.57, 9.953, 4.047], [4.068, 3.242, 5.206], [4.929, 8.772, 5.142], [2.756, 5.033, 10.224], [8.668, 6.618, 7.126], [1.041, 8.853, 0.139], [0.48, 5.887, 6.103], [11.067, 9.929, 7.581], [2.824, 8.452, 2.131], [7.93, 0.312, 3.233], [8.526, 4.41, 0.319], [1.621, 0.433, 5.724], [8.219, 9.053, 10.312], [2.443, 5.054, 4.663], [4.801, 6.071, 4.819], [4.589, 5.638, 1.027]], "Si": [[1.09, 1.742, 6.675], [5.302, 4.336, 1.75], [10.321, 2.967, 8.628], [0.892, 10.471, 10.959], [1.237, 5.073, 9.512], [4.256, 7.386, 5.828], [10.618, 0.648, 1.634], [10.295, 2.929, 2.643], [4.026, 4.692, 4.46], [3.139, 3.351, 8.08], [7.446, 0.763, 6.611], [6.048, 3.248, 7.745], [0.131, 11.058, 8.714], [0.201, 5.834, 2.351], [8.841, 10.449, 10.883], [0.428, 4.443, 6.809], [7.371, 3.821, 3.907], [5.172, 10.23, 5.944], [8.471, 4.966, 1.984], [3.236, 0.53, 6.272], [5.313, 2.102, 5.082], [8.339, 5.096, 6.861], [2.162, 7.747, 0.8], [5.41, 5.681, 8.09], [4.047, 6.099, 10.652], [9.233, 0.532, 4.238], [4.961, 2.208, 10.401], [9.741, 3.307, 10.952], [7.69, 1.473, 9.576], [8.52, 9.96, 2.683], [1.573, 6.443, 5.015]]}}, "run_times": ["melt and quench on the learned potential PET-MAD-S 1.6 (with VASP's single points, to correct its pressure), 6 runs (100 to 103 atoms): 3,896 to 6,998 s each on 4 vCPUs (AMD EPYC, Intel Xeon).", "r²SCAN+rVV10 relaxation in VASP, 6 runs (100 to 103 atoms): 322 to 910 s each on 16 vCPUs (AMD EPYC, Intel Xeon).", "r²SCAN response to a field in VASP, 4 runs (100 to 103 atoms): 1,116 to 1,883 s each on 16 vCPUs (AMD EPYC).", "r²SCAN+rVV10 force constants in VASP, 4 runs (100 to 103 atoms): 482 to 698 s each on 16 vCPUs (AMD EPYC, Intel Xeon).", "r²SCAN+rVV10 elastic constants in VASP, 6 runs (100 to 103 atoms): 784 to 1,155 s each on 16 vCPUs (AMD EPYC, Intel Xeon).", "HSE06 levels in VASP, 4 runs (100 to 103 atoms): 154 to 244 s each on 16 vCPUs (AMD EPYC).", "r²SCAN optical spectrum in VASP, 4 runs (100 to 103 atoms): 554 to 765 s each on 16 vCPUs (AMD EPYC, Intel Xeon).", "r²SCAN response to a field in VASP (again, by damped steps, as the Born charges had missed their sum rule) (102 atoms): 2,463 s on 16 vCPUs (AMD EPYC)."]}